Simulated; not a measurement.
{"material": "La₀.₅Bi₀.₅ScO₃/KTaO₃ on PbTiO₃(001)", "family": "junctions of perovskite oxides", "design": {"substrate": "PbTiO3", "face": "001", "first": "La0.5Bi0.5ScO3", "second": "KTaO3"}, "junction": "La₀.₅Bi₀.₅ScO₃/KTaO₃ on PbTiO₃(001)", "structure": "perovskite", "substrate": "PbTiO₃", "face": "(001)", "method": {"program": "dft", "version": "0.2.0 for most permittivities and relaxations of superlattices", "settings": "PAW at 520 eV. Each layer is relaxed in r²SCAN as a strained bulk crystal. Its band edges are those of a dielectric-dependent hybrid, which is PBE0 with its share of exact exchange set once to the inverse of the layer's electronic permittivity in r²SCAN. r²SCAN adds the shifts from a finer k-mesh and from spin–orbit coupling. The potentials at the atoms of an r²SCAN superlattice line up the two layers, whose middles are held while the interfaces relax, and the barriers are the mean of its two interfaces'."}, "check_against_measurements": {"summary": "The barrier for holes was compared with five measured junctions (Schafranek et al., 2011; Treske et al., 2015; Baniecki et al., 2017; Kim et al., 2019; Hoffmann et al., 2026), which are too few for a verdict. Two of the five are photoemission values that their authors think 0.3 and 0.4 eV too small, and two more junctions were left out since laboratories disagree. Its mean error was 0.58 eV in a value, more than the measured values' mean size of 0.34 eV, and 0.43 eV in a change between two junctions, which beats predicting no change (0.73 eV) only through one of the five. Two barriers calculated as 1.1 eV were measured as 0.16 and 0.30 eV, and one calculated as −0.54 eV as 0.15 eV. HSE06, which hadn't been chosen beforehand, did better on the same five, with 0.37 eV in a value and 0.16 eV in a change. The barrier for electrons did worse than predicting no change, with a mean error of 1.2 eV on six junctions, whose values were derived from valence offsets and gaps, or from tunnelling fits that their authors call underestimates (Kim et al., 2017 and 2019; Cho et al., 2021). Alloys and the gaps are unchecked.", "properties": {"barrier for holes": {"bar": "missed, with too few cases, an error in a change of 0.43 eV, against a bar of 0.35 and 0.73 for predicting no change, and an error in a value of 0.58 eV, against a bar of 0.17", "least_change_taken_as_resolved": "0.75 eV"}}, "failed": {"barrier for electrons": "an error in a change of 0.83 eV, against a bar of 0.13 and 0.27 for predicting no change"}}, "warnings": "An alloy is one small ordered cell, the interfaces are undoped, and the atoms don't vibrate. Whether a layer could be grown, or would relax its strain, separate or take another structure, is untested. Each bulk layer keeps a centre of inversion, so a ferroelectric is calculated unpolarised. The superlattice's free planes can polarise. In five junctions with a titanate, barring their moves in the plane changed the r²SCAN line-up by up to 0.05 eV. Relaxed in the DFT code's r²SCAN, eleven alloys' lattice constants lay from 0.1% below to 0.8% above the interpolated ones, so an alloy's strains can be out by that much. Two B cations in equal amounts are in rock-salt order, whose gap may be far from a random alloy's. The layers share an AO plane at one interface and a BO₂ plane at the other, and the barriers are the mean of the two. Those planes leave no charge even where the cations' valences differ, so any electron gas is left out.", "definitions": "The barrier for electrons is the second layer's conduction edge less the first's, and that for holes is the first's valence edge less the second's. Of the four methods, the last is the result, and the only one that the check against measurements speaks of. The substrate only sets the lattice in the plane. Strain is positive under tension, against a lattice that in an alloy is interpolated linearly between calculated ones.", "barriers_from_the_first_layer_into_the_second_eV": {"r²SCAN": {"electrons": -1.68, "holes": 0.857}, "HSE06": {"electrons": -1.678, "holes": 1.104}, "dielectric-dependent hybrid": {"electrons": -1.61, "holes": 1.138}, "that hybrid with spin–orbit coupling": {"electrons": -1.084, "holes": 1.141}}, "calculated_alignment": "staggered (type II)", "layers": [{"material": "La₀.₅Bi₀.₅ScO₃", "is_an_ordered_model_of_an_alloy": true, "strains_along_the_cell_vectors_in_the_plane_percent": [-2.64, -2.64], "principal_strains_in_the_plane_percent": [-2.64, -2.64], "strain_along_the_growth_percent": 2.66, "mean_bonds_A": {"Sc–O": 2.092}, "mean_B_O_B_angles_degrees": {"in the plane": 144.8, "across the plane": 149.8}, "electronic_permittivity_r2scan": 5.34, "share_of_exact_exchange": 0.187, "orbitals_of_the_edges_r2scan": {"valence": {"O 2p": 0.783, "La 5d": 0.007, "La 4f": 0.011, "Bi 6s": 0.179, "Bi 6p": 0.014}, "conduction": {"O 2s": 0.063, "O 2p": 0.142, "Sc 3d": 0.198, "La 5d": 0.021, "La 4f": 0.027, "Bi 6p": 0.534}}, "gap_eV": {"r²SCAN": 3.486, "HSE06": 4.196, "dielectric-dependent hybrid": 4.443, "that hybrid with spin–orbit coupling": 3.769}, "structure_before_relaxing_A": {"symbols": ["O", "O", "O", "O", "O", "O", "O", "O", "O", "O", "O", "O", "Sc", "Sc", "Sc", "Sc", "La", "Bi", "La", "Bi"], "cell": [[5.564, 0.0, 0.0], [0.0, 5.564, 0.0], [0.0, 0.0, 8.212896]], "positions": [[1.2519, 1.5301, -0.205328], [4.0339, 1.2519, 0.205328], [1.5301, 4.3121, -0.205328], [4.3121, 4.0339, 0.205328], [0.278192, 0.0, 2.053224], [2.503808, 2.782, 2.053224], [1.2519, 1.5301, 4.311776], [4.0339, 1.2519, 3.90112], [1.5301, 4.3121, 4.311776], [4.3121, 4.0339, 3.90112], [-0.278192, 0.0, 6.159672], [3.060192, 2.782, 6.159672], [0.0, 0.0, 0.0], [2.782, 2.782, 0.0], [0.0, 0.0, 4.106448], [2.782, 2.782, 4.106448], [2.782, 0.0, 2.053224], [0.0, 2.782, 2.053224], [2.782, 0.0, 6.159672], [0.0, 2.782, 6.159672]]}, "structure_after_relaxing_A": {"symbols": ["O", "O", "O", "O", "O", "O", "O", "O", "O", "O", "O", "O", "Sc", "Sc", "Sc", "Sc", "La", "Bi", "La", "Bi"], "cell": [[5.564, 0.0, 0.0], [0.0, 5.564, 0.0], [0.0, 0.0, 8.29691]], "positions": [[1.092923, 1.691342, 7.7812], [3.832377, 1.062755, 0.337382], [1.731623, 4.501245, 7.959528], [4.471077, 3.872658, 0.51571], [0.493884, 0.166473, 2.074228], [2.191182, 2.885369, 2.074228], [1.092923, 1.691342, 4.664165], [3.832377, 1.062755, 3.811073], [1.731623, 4.501245, 4.485837], [4.471077, 3.872658, 3.632745], [5.070116, -0.166473, 6.222683], [3.372818, 2.678631, 6.222683], [0.0, -0.0, 0.0], [2.782, 2.782, 0.0], [0.0, -0.0, 4.148455], [2.782, 2.782, 4.148455], [2.837898, -0.209485, 2.074228], [-0.055997, 2.598988, 2.074228], [2.726102, 0.209485, 6.222683], [0.055997, 2.965012, 6.222683]]}}, {"material": "KTaO₃", "is_an_ordered_model_of_an_alloy": false, "strains_along_the_cell_vectors_in_the_plane_percent": [-1.4, -1.4], "principal_strains_in_the_plane_percent": [-1.4, -1.4], "strain_along_the_growth_percent": 0.52, "mean_bonds_A": {"Ta–O": 1.98}, "mean_B_O_B_angles_degrees": {"in the plane": 179.9, "across the plane": 180.0}, "electronic_permittivity_r2scan": 4.87, "share_of_exact_exchange": 0.205, "orbitals_of_the_edges_r2scan": {"valence": {"O 2p": 1.0}, "conduction": {"Ta 5d": 1.0}}, "gap_eV": {"r²SCAN": 2.664, "HSE06": 3.621, "dielectric-dependent hybrid": 3.972, "that hybrid with spin–orbit coupling": 3.826}, "structure_before_relaxing_A": {"symbols": ["O", "O", "O", "O", "O", "O", "O", "O", "O", "O", "O", "O", "Ta", "Ta", "Ta", "Ta", "K", "K", "K", "K"], "cell": [[5.564, 0.0, 0.0], [0.0, 5.564, 0.0], [0.0, 0.0, 8.04779]], "positions": [[1.2519, 1.5301, -0.201205], [4.0339, 1.2519, 0.201205], [1.5301, 4.3121, -0.201205], [4.3121, 4.0339, 0.201205], [0.278186, 0.0, 2.011948], [2.503814, 2.782, 2.011948], [1.2519, 1.5301, 4.2251], [4.0339, 1.2519, 3.82269], [1.5301, 4.3121, 4.2251], [4.3121, 4.0339, 3.82269], [-0.278186, 0.0, 6.035843], [3.060186, 2.782, 6.035843], [0.0, 0.0, 0.0], [2.782, 2.782, 0.0], [0.0, 0.0, 4.023895], [2.782, 2.782, 4.023895], [2.782, 0.0, 2.011948], [0.0, 2.782, 2.011948], [2.782, 0.0, 6.035843], [0.0, 2.782, 6.035843]]}, "structure_after_relaxing_A": {"symbols": ["O", "O", "O", "O", "O", "O", "O", "O", "O", "O", "O", "O", "Ta", "Ta", "Ta", "Ta", "K", "K", "K", "K"], "cell": [[5.564, 0.0, 0.0], [0.0, 5.564, 0.0], [0.0, 0.0, 8.021435]], "positions": [[1.389737, 1.392251, 8.020857], [4.171737, 1.389749, 0.000578], [1.392263, 4.174251, 8.020857], [4.174263, 4.171749, 0.000578], [0.000682, 0.000157, 2.005359], [2.781318, 2.782157, 2.005359], [1.389737, 1.392251, 4.011295], [4.171737, 1.389749, 4.01014], [1.392263, 4.174251, 4.011295], [4.174263, 4.171749, 4.01014], [5.563318, -0.000157, 6.016076], [2.782682, 2.781843, 6.016076], [0.0, 0.0, 0.0], [2.782, 2.782, 0.0], [0.0, 0.0, 4.010718], [2.782, 2.782, 4.010718], [2.781973, 1.8e-05, 2.005359], [2.7e-05, 2.782018, 2.005359], [2.782027, -1.8e-05, 6.016076], [-2.7e-05, 2.781982, 6.016076]]}}], "superlattice": {"thicknesses_A": {"KTaO₃": 22.1, "La₀.₅Bi₀.₅ScO₃": 27.0}, "atoms_held": [1, 3, 6, 8, 11, 14, 17, 20, 23, 26, 29, 31, 34, 36, 39, 42, 45, 48, 51, 53, 56, 59, 63, 66, 70, 73, 76, 79, 82, 85, 89, 92, 95, 98, 102, 105, 108, 111, 115, 118], "structure_before_relaxing_A": {"symbols": ["O", "O", "O", "O", "O", "O", "O", "O", "O", "O", "O", "O", "O", "O", "O", "O", "O", "O", "O", "O", "O", "O", "O", "O", "O", "O", "O", "O", "O", "O", "O", "O", "O", "Ta", "Ta", "Ta", "Ta", "Ta", "Ta", "Ta", "Ta", "Ta", "Ta", "Ta", "K", "K", "K", "K", "K", "K", "K", "K", "K", "K", "K", "O", "O", "O", "O", "O", "O", "O", "O", "O", "O", "O", "O", "O", "O", "O", "O", "O", "O", "O", "O", "O", "O", "O", "O", "O", "O", "O", "O", "O", "O", "O", "O", "O", "O", "O", "O", "O", "O", "O", "Sc", "Sc", "Sc", "Sc", "Sc", "Sc", "Sc", "Sc", "Sc", "Sc", "Sc", "Sc", "Sc", "La", "La", "La", "Bi", "Bi", "Bi", "La", "La", "La", "La", "Bi", "Bi", "Bi"], "cell": [[5.564, 0.0, 0.0], [0.0, 5.564, 0.0], [0.0, 0.0, 49.023904]], "positions": [[1.389737, 1.392251, 49.023326], [1.389737, 1.392251, 8.020857], [1.389737, 1.392251, 16.042292], [4.171737, 1.389749, 8.022013], [4.171737, 1.389749, 16.043448], [1.392263, 4.174251, 49.023326], [1.392263, 4.174251, 8.020857], [1.392263, 4.174251, 16.042292], [4.174263, 4.171749, 8.022013], [4.174263, 4.171749, 16.043448], [0.000682, 0.000157, 2.005359], [0.000682, 0.000157, 10.026794], [0.000682, 0.000157, 18.048229], [2.781318, 2.782157, 2.005359], [2.781318, 2.782157, 10.026794], [2.781318, 2.782157, 18.048229], [1.389737, 1.392251, 4.011295], [1.389737, 1.392251, 12.03273], [1.389737, 1.392251, 20.054165], [4.171737, 1.389749, 4.01014], [4.171737, 1.389749, 12.031575], [4.171737, 1.389749, 20.05301], [1.392263, 4.174251, 4.011295], [1.392263, 4.174251, 12.03273], [1.392263, 4.174251, 20.054165], [4.174263, 4.171749, 4.01014], [4.174263, 4.171749, 12.031575], [4.174263, 4.171749, 20.05301], [5.563318, 5.563843, 6.016076], [5.563318, 5.563843, 14.037511], [2.782682, 2.781843, 6.016076], [2.782682, 2.781843, 14.037511], [2.782682, 2.781843, 22.058946], [0.0, 0.0, -0.0], [0.0, 0.0, 8.021435], [0.0, 0.0, 16.04287], [2.782, 2.782, 8.021435], [2.782, 2.782, 16.04287], [0.0, 0.0, 4.010718], [0.0, 0.0, 12.032153], [0.0, 0.0, 20.053588], [2.782, 2.782, 4.010718], [2.782, 2.782, 12.032153], [2.782, 2.782, 20.053588], [2.781973, 1.8e-05, 2.005359], [2.781973, 1.8e-05, 10.026794], [2.781973, 1.8e-05, 18.048229], [2.7e-05, 2.782018, 2.005359], [2.7e-05, 2.782018, 10.026794], [2.7e-05, 2.782018, 18.048229], [2.782027, 5.563982, 6.016076], [2.782027, 5.563982, 14.037511], [5.563973, 2.781982, 6.016076], [5.563973, 2.781982, 14.037511], [5.563973, 2.781982, 22.058946], [1.092923, 1.691342, 23.617464], [1.092923, 1.691342, 31.914374], [1.092923, 1.691342, 40.211284], [3.832377, 1.062755, 24.470556], [3.832377, 1.062755, 32.767466], [3.832377, 1.062755, 41.064376], [3.832377, 1.062755, 0.337382], [1.731623, 4.501245, 23.795792], [1.731623, 4.501245, 32.092702], [1.731623, 4.501245, 40.389612], [4.471077, 3.872658, 24.648884], [4.471077, 3.872658, 32.945794], [4.471077, 3.872658, 41.242704], [4.471077, 3.872658, 0.51571], [0.493884, 0.166473, 26.207402], [0.493884, 0.166473, 34.504312], [0.493884, 0.166473, 42.801222], [2.191182, 2.885369, 26.207402], [2.191182, 2.885369, 34.504312], [2.191182, 2.885369, 42.801222], [1.092923, 1.691342, 28.797339], [1.092923, 1.691342, 37.094249], [1.092923, 1.691342, 45.391159], [3.832377, 1.062755, 27.944247], [3.832377, 1.062755, 36.241157], [3.832377, 1.062755, 44.538067], [1.731623, 4.501245, 28.619011], [1.731623, 4.501245, 36.915921], [1.731623, 4.501245, 45.212831], [4.471077, 3.872658, 27.765919], [4.471077, 3.872658, 36.062829], [4.471077, 3.872658, 44.359739], [5.070116, 5.397527, 22.058947], [5.070116, 5.397527, 30.355857], [5.070116, 5.397527, 38.652767], [5.070116, 5.397527, 46.949677], [3.372818, 2.678631, 30.355857], [3.372818, 2.678631, 38.652767], [3.372818, 2.678631, 46.949677], [0.0, 0.0, 24.133174], [0.0, 0.0, 32.430084], [0.0, 0.0, 40.726994], [2.782, 2.782, 24.133174], [2.782, 2.782, 32.430084], [2.782, 2.782, 40.726994], [2.782, 2.782, -0.0], [0.0, 0.0, 28.281629], [0.0, 0.0, 36.578539], [0.0, 0.0, 44.875449], [2.782, 2.782, 28.281629], [2.782, 2.782, 36.578539], [2.782, 2.782, 44.875449], [2.837898, 5.354515, 26.207402], [2.837898, 5.354515, 34.504312], [2.837898, 5.354515, 42.801222], [5.508003, 2.598988, 26.207402], [5.508003, 2.598988, 34.504312], [5.508003, 2.598988, 42.801222], [2.726102, 0.209485, 22.058947], [2.726102, 0.209485, 30.355857], [2.726102, 0.209485, 38.652767], [2.726102, 0.209485, 46.949677], [0.055997, 2.965012, 30.355857], [0.055997, 2.965012, 38.652767], [0.055997, 2.965012, 46.949677]]}, "structure_after_relaxing_A": {"symbols": ["O", "O", "O", "O", "O", "O", "O", "O", "O", "O", "O", "O", "O", "O", "O", "O", "O", "O", "O", "O", "O", "O", "O", "O", "O", "O", "O", "O", "O", "O", "O", "O", "O", "Ta", "Ta", "Ta", "Ta", "Ta", "Ta", "Ta", "Ta", "Ta", "Ta", "Ta", "K", "K", "K", "K", "K", "K", "K", "K", "K", "K", "K", "O", "O", "O", "O", "O", "O", "O", "O", "O", "O", "O", "O", "O", "O", "O", "O", "O", "O", "O", "O", "O", "O", "O", "O", "O", "O", "O", "O", "O", "O", "O", "O", "O", "O", "O", "O", "O", "O", "O", "Sc", "Sc", "Sc", "Sc", "Sc", "Sc", "Sc", "Sc", "Sc", "Sc", "Sc", "Sc", "Sc", "La", "La", "La", "Bi", "Bi", "Bi", "La", "La", "La", "La", "Bi", "Bi", "Bi"], "cell": [[5.564, 0.0, 0.0], [0.0, 5.564, 0.0], [0.0, 0.0, 49.023904]], "positions": [[1.152612, 1.530363, 48.571354], [1.389737, 1.392251, 8.020857], [1.386465, 1.392936, 16.018129], [4.171737, 1.389749, 8.022013], [4.16919, 1.396571, 16.060094], [1.576913, 4.434478, 48.642718], [1.392263, 4.174251, 8.020857], [1.383772, 4.175041, 16.02184], [4.174263, 4.171749, 8.022013], [4.166719, 4.176826, 16.06278], [0.099216, 0.022139, 1.957583], [0.000682, 0.000157, 10.026794], [0.052912, 0.011246, 18.042562], [2.709203, 2.777938, 2.06296], [2.781318, 2.782157, 10.026794], [2.700622, 2.783418, 18.040101], [1.39525, 1.373757, 4.05064], [1.389737, 1.392251, 12.03273], [1.38516, 1.399838, 20.200096], [4.188013, 1.382875, 3.992726], [4.171737, 1.389749, 12.031575], [4.117575, 1.358362, 19.967659], [1.381904, 4.170066, 4.043394], [1.392263, 4.174251, 12.03273], [1.44695, 4.256613, 20.185892], [4.181656, 4.18048, 3.984252], [4.174263, 4.171749, 12.031575], [4.188069, 4.162471, 19.940274], [5.551525, 5.560707, 6.01638], [5.563318, 5.563843, 14.037511], [2.795108, 2.782538, 6.035405], [2.782682, 2.781843, 14.037511], [2.971059, 2.755815, 21.98426], [-0.041768, 0.014608, 0.027362], [0.0, 0.0, 8.021435], [-0.000222, 0.003605, 16.03841], [2.782, 2.782, 8.021435], [2.772273, 2.785212, 16.035963], [0.013806, -0.005239, 4.053846], [0.0, 0.0, 12.032153], [-0.033057, 0.033079, 20.061369], [2.78487, 2.775046, 3.97889], [2.782, 2.782, 12.032153], [2.789143, 2.832586, 20.055426], [2.791153, -0.022325, 2.026469], [2.781973, 1.8e-05, 10.026794], [2.772603, 0.013636, 18.018356], [0.001193, 2.762131, 2.036621], [2.7e-05, 2.782018, 10.026794], [-0.009656, 2.789423, 18.028678], [2.786864, 5.561277, 6.023265], [2.782027, 5.563982, 14.037511], [5.565589, 2.779695, 6.023418], [5.563973, 2.781982, 14.037511], [5.584536, 2.853863, 22.150921], [1.249047, 1.536115, 23.870309], [1.092923, 1.691342, 31.914374], [1.093895, 1.692758, 40.204442], [3.886983, 1.023329, 24.310094], [3.832377, 1.062755, 32.767466], [3.831589, 1.069601, 41.056097], [3.958195, 1.092457, -0.044963], [1.795678, 4.487998, 23.866037], [1.731623, 4.501245, 32.092702], [1.727006, 4.50325, 40.38537], [4.480064, 3.858316, 24.683223], [4.471077, 3.872658, 32.945794], [4.462274, 3.884723, 41.250362], [4.503006, 3.917689, -0.009033], [0.487526, 0.095461, 26.247553], [0.493884, 0.166473, 34.504312], [0.482657, 0.168625, 42.774397], [2.227602, 2.898386, 26.238931], [2.191182, 2.885369, 34.504312], [2.19023, 2.888655, 42.773893], [1.107731, 1.68335, 28.804958], [1.092923, 1.691342, 37.094249], [1.087192, 1.690484, 45.332841], [3.832526, 1.046109, 27.949193], [3.832377, 1.062755, 36.241157], [3.817901, 1.046858, 44.562831], [1.743402, 4.492646, 28.634137], [1.731623, 4.501245, 36.915921], [1.752264, 4.535409, 45.126609], [4.497234, 3.851668, 27.783724], [4.471077, 3.872658, 36.062829], [4.495097, 3.852719, 44.399603], [5.284954, 5.52549, 21.992926], [5.072901, 5.395169, 30.365128], [5.070116, 5.397527, 38.652767], [5.176725, 5.364313, 46.918368], [3.382116, 2.675816, 30.36538], [3.372818, 2.678631, 38.652767], [3.267925, 2.737764, 46.880517], [0.071161, -0.034723, 24.20018], [0.0, 0.0, 32.430084], [-0.004437, 0.005091, 40.711546], [2.767827, 2.753713, 24.178685], [2.782, 2.782, 32.430084], [2.782335, 2.785863, 40.713301], [2.786479, 2.812787, 0.000169], [0.00831, -0.007516, 28.297192], [0.0, 0.0, 36.578539], [0.022487, 0.024087, 44.816066], [2.804642, 2.781559, 28.300341], [2.782, 2.782, 36.578539], [2.734396, 2.778747, 44.837682], [2.858143, 5.368326, 26.196297], [2.837898, 5.354515, 34.504312], [2.836185, 5.359451, 42.788126], [5.550733, 2.616826, 26.205652], [5.508003, 2.598988, 34.504312], [5.507473, 2.613417, 42.801219], [2.754709, 0.174951, 22.246531], [2.730959, 0.208617, 30.359749], [2.726102, 0.209485, 38.652767], [2.708578, 0.208738, 46.874655], [0.067472, 2.963467, 30.350686], [0.055997, 2.965012, 38.652767], [-0.09937, 3.03883, 46.955118]]}}, "run_times": ["r²SCAN relaxation of a strained layer in the DFT code, 4 runs (20 atoms): 29 to 81 s each on 16 vCPUs (AMD EPYC, Intel Xeon).", "r²SCAN bands and permittivity of a strained layer in the DFT code, 2 runs (20 atoms): 69 to 142 s each on 16 vCPUs (AMD EPYC, Intel Xeon).", "r²SCAN, HSE06, dielectric-dependent hybrid and spin–orbit levels of a strained layer in the DFT code, 2 runs (20 atoms): 218 to 275 s each on 16 vCPUs (Intel Xeon).", "r²SCAN relaxation of the superlattice (120 atoms): 295 s on 16 vCPUs (Intel Xeon)."]}